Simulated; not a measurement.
{"material": "amorphous Sr₀.₆Be₀.₄O₁ on GaN", "family": "amorphous insulators on GaN and silicon carbide", "design": {"channel": "GaN", "host": "Sr", "guest": "Be", "share": 0.4, "nitrogen": 0}, "what": "one cell of amorphous Sr₀.₆Be₀.₄O₁", "formula": "Be23Sr35O58", "method": "Quenched from the melt with the learned potential PET-MAD, which also gave the vibrations, and relaxed with its cell in r²SCAN (our DFT code). The gap with vibrations is from one snapshot, so its difference from the gap at rest is noisy. A gap is at Γ. It passes over one filled level for every 20 anions, and up to as many empty ones that are spread over fewer than ten atoms. The optical permittivity is from r²SCAN in VASP.", "check_against_measurements": {"summary": "Barriers for holes were compared with 18 photoemission values from three groups, mostly of simple oxides on GaN. A change of insulator within one group's values was 0.63 eV off, against 1.03 eV for predicting no change, but among the metal oxides alone it was hardly better than predicting no change. Barriers for electrons failed the same check (1.6 eV off, no better than no change), and oxynitrides, the interface's own dipole and the other properties are unchecked.", "properties": {"barrier for holes": {"bar": "missed, with an error in a change of 0.63 eV, where 0.5 was allowed and predicting no change gives 1.03", "least_change_taken_as_resolved": "0.65 eV"}}, "failed": {"barrier for electrons": "an error in a change of 1.63 eV, against a bar of 0.50 and 1.60 for predicting no change"}}, "caveats": ["The hybrid's gaps of these glasses can miss those of real films by about 2 eV either way. Silica's is 9.9 eV against a measured 8.9 (Afanas'ev and Stesmans, 2000), and MgO's barriers on GaN are 2.3 eV for holes and 0.1 for electrons, against a measured 1.2 and 2.8 (Supardan and colleagues, 2019)."], "caution": "Some of these results are doubtful; see the notes after them.", "quench_ps": 13.8, "partly_crystallised": false, "density_g_cm3": 3.855, "optical_permittivity_zz": 3.023, "gap_ev": {"r2scan": 3.159, "hse06": 4.138, "dielectric_dependent_pbe0": 5.571, "dielectric_dependent_pbe0_with_vibrations": 5.365}, "cations": {"Be": {"anions_around": 3.087, "median_bond_angstrom": 1.553}, "Sr": {"anions_around": 5.743, "median_bond_angstrom": 2.539}}, "largest_force_left_ev_angstrom": 0.037, "structure_from_learned_potential": {"lattice_angstrom": [[12.128, 0.0, 0.0], [0.0, 12.128, 0.0], [0.0, 0.0, 12.128]], "sites_fractional": [["O", 0.3553, 0.3118, 0.7368], ["Be", 0.2151, 0.1138, 0.978], ["O", 0.2347, 0.0218, 0.061], ["O", 0.5524, 0.2839, 0.1168], ["Be", 0.6121, 0.1737, 0.1346], ["O", 0.1556, 0.5535, 0.9512], ["Sr", 0.2742, 0.91, 0.844], ["Sr", 0.7891, 0.8659, 0.5627], ["Sr", 0.5143, 0.7901, 0.6576], ["Sr", 0.2594, 0.6613, 0.0764], ["O", 0.3871, 0.4524, 0.0055], ["Be", 0.8267, 0.1513, 0.097], ["O", 0.0591, 0.661, 0.1723], ["Sr", 0.9665, 0.5613, 0.9908], ["O", 0.3822, 0.7938, 0.4885], ["Sr", 0.0996, 0.0954, 0.5259], ["Be", 0.6035, 0.9487, 0.4311], ["Sr", 0.6679, 0.1539, 0.6126], ["O", 0.8691, 0.0302, 0.1071], ["Sr", 0.7418, 0.3927, 0.1248], ["O", 0.5102, 0.7273, 0.3135], ["O", 0.0826, 0.8753, 0.799], ["Sr", 0.1575, 0.2412, 0.7779], ["Sr", 0.4325, 0.4252, 0.1932], ["O", 0.3383, 0.5967, 0.2611], ["Sr", 0.7361, 0.5826, 0.6643], ["Sr", 0.952, 0.8288, 0.1361], ["O", 0.0828, 0.5213, 0.3433], ["Sr", 0.6665, 0.6683, 0.1671], ["O", 0.4067, 0.2789, 0.3525], ["Sr", 0.388, 0.1159, 0.7001], ["Sr", 0.2097, 0.3738, 0.9949], ["O", 0.0138, 0.7473, 0.4705], ["O", 0.1672, 0.3892, 0.6405], ["O", 0.2852, 0.2176, 0.5385], ["O", 0.6908, 0.0301, 0.4639], ["O", 0.7374, 0.8468, 0.0973], ["Be", 0.4346, 0.6698, 0.2281], ["Sr", 0.7631, 0.771, 0.9025], ["O", 0.3401, 0.429, 0.5433], ["Sr", 0.3687, 0.1473, 0.199], ["Be", 0.7721, 0.9615, 0.0544], ["Be", 0.991, 0.2555, 0.9596], ["O", 0.0155, 0.3537, 0.8868], ["Be", 0.0804, 0.5571, 0.4664], ["Be", 0.7086, 0.5227, 0.8958], ["Sr", 0.6092, 0.2877, 0.3635], ["O", 0.9419, 0.9648, 0.4646], ["O", 0.9194, 0.4862, 0.1885], ["Sr", 0.0816, 0.1453, 0.1789], ["O", 0.6966, 0.5918, 0.9994], ["Be", 0.2123, 0.929, 0.144], ["O", 0.496, 0.949, 0.3623], ["O", 0.2505, 0.9807, 0.6481], ["Sr", 0.4766, 0.5983, 0.9266], ["Be", 0.0361, 0.7685, 0.8436], ["O", 0.822, 0.1165, 0.7578], ["O", 0.1463, 0.9032, 0.426], ["O", 0.0922, 0.1679, 0.9695], ["O", 0.606, 0.8294, 0.4818], ["Be", 0.7338, 0.0896, 0.8442], ["Be", 0.0219, 0.8724, 0.4477], ["O", 0.8063, 0.6793, 0.5005], ["Be", 0.9267, 0.6577, 0.4964], ["Be", 0.8041, 0.3218, 0.5754], ["O", 0.4765, 0.6828, 0.1081], ["O", 0.2917, 0.838, 0.1744], ["O", 0.7839, 0.2695, 0.4611], ["Sr", 0.1811, 0.7245, 0.3239], ["Sr", 0.2038, 0.3223, 0.3631], ["O", 0.4602, 0.9383, 0.7779], ["Sr", 0.7836, 0.3228, 0.8196], ["O", 0.2936, 0.7041, 0.8666], ["Sr", 0.5428, 0.0119, 0.9292], ["Be", 0.1853, 0.6351, 0.8587], ["O", 0.1892, 0.5898, 0.5276], ["Sr", 0.4889, 0.8867, 0.1789], ["Sr", 0.8445, 0.1019, 0.3568], ["Sr", 0.0089, 0.4796, 0.7185], ["O", 0.7467, 0.9921, 0.9279], ["Be", 0.9213, 0.1755, 0.6971], ["O", 0.5054, 0.227, 0.5428], ["Be", 0.0191, 0.5558, 0.2323], ["Be", 0.2276, 0.4793, 0.5778], ["O", 0.5457, 0.5922, 0.5863], ["Be", 0.155, 0.9722, 0.3194], ["O", 0.2332, 0.2888, 0.1679], ["Be", 0.2928, 0.3295, 0.6206], ["O", 0.9685, 0.5394, 0.5263], ["O", 0.9551, 0.7705, 0.944], ["O", 0.5469, 0.0669, 0.1188], ["O", 0.0291, 0.1182, 0.7077], ["Sr", 0.9217, 0.3937, 0.374], ["O", 0.8775, 0.2367, 0.0165], ["O", 0.6277, 0.1616, 0.8353], ["Sr", 0.6441, 0.6246, 0.4232], ["O", 0.8231, 0.5233, 0.8378], ["O", 0.3058, 0.1465, 0.8978], ["O", 0.0817, 0.662, 0.7833], ["O", 0.0188, 0.2236, 0.3533], ["Sr", 0.5134, 0.4095, 0.656], ["O", 0.2228, 0.0766, 0.3212], ["O", 0.903, 0.292, 0.6508], ["Be", 0.3984, 0.249, 0.4777], ["O", 0.6115, 0.451, 0.853], ["O", 0.7358, 0.1907, 0.1819], ["Be", 0.4887, 0.8174, 0.4131], ["O", 0.7026, 0.7695, 0.7228], ["Sr", 0.9688, 0.0134, 0.8708], ["O", 0.7079, 0.3749, 0.6347], ["Sr", 0.3843, 0.6001, 0.4602], ["Sr", 0.3322, 0.9859, 0.4687], ["Sr", 0.1618, 0.7877, 0.6266], ["Sr", 0.4789, 0.3003, 0.9185], ["O", 0.0996, 0.9337, 0.2117], ["O", 0.6371, 0.4788, 0.2756]]}, "structure_after_r2scan": {"lattice_angstrom": [[12.388, -0.357, -0.369], [-0.357, 12.051, 0.216], [-0.369, 0.216, 12.149]], "sites_fractional": [["O", 0.3572, 0.2833, 0.7357], ["Be", 0.187, 0.1184, 0.9854], ["O", 0.1897, 0.9912, 0.9812], ["O", 0.5422, 0.297, 0.1324], ["Be", 0.6004, 0.1869, 0.1361], ["O", 0.1574, 0.5457, 0.9379], ["Sr", 0.269, 0.9, 0.8272], ["Sr", 0.8099, 0.8712, 0.5855], ["Sr", 0.5233, 0.7906, 0.6621], ["Sr", 0.2545, 0.6568, 0.0708], ["O", 0.376, 0.4542, 0.0179], ["Be", 0.812, 0.1669, 0.1102], ["O", 0.0716, 0.6408, 0.1604], ["Sr", 0.9731, 0.5483, 0.9803], ["O", 0.3936, 0.7934, 0.4872], ["Sr", 0.1026, 0.0832, 0.5378], ["Be", 0.6188, 0.9492, 0.4474], ["Sr", 0.6828, 0.1561, 0.6202], ["O", 0.8539, 0.0519, 0.1484], ["Sr", 0.7335, 0.4175, 0.1288], ["O", 0.5118, 0.7392, 0.3154], ["O", 0.0632, 0.8616, 0.7583], ["Sr", 0.1678, 0.2528, 0.7956], ["Sr", 0.4498, 0.4515, 0.2024], ["O", 0.3385, 0.6044, 0.263], ["Sr", 0.7371, 0.5896, 0.6866], ["Sr", 0.9753, 0.8065, 0.1312], ["O", 0.0868, 0.5143, 0.3428], ["Sr", 0.648, 0.6963, 0.1669], ["O", 0.4102, 0.3025, 0.3522], ["Sr", 0.4024, 0.1054, 0.6808], ["Sr", 0.195, 0.3719, 0.0206], ["O", 0.0259, 0.7342, 0.4503], ["O", 0.1726, 0.3726, 0.634], ["O", 0.2939, 0.2137, 0.5253], ["O", 0.7108, 0.0284, 0.4857], ["O", 0.7813, 0.8379, 0.1078], ["Be", 0.4315, 0.6849, 0.229], ["Sr", 0.7722, 0.7641, 0.9175], ["O", 0.3444, 0.4291, 0.5563], ["Sr", 0.3601, 0.1891, 0.1804], ["Be", 0.7994, 0.9622, 0.0726], ["Be", 0.9782, 0.2538, 0.9611], ["O", 0.0004, 0.3534, 0.8828], ["Be", 0.0808, 0.5548, 0.4622], ["Be", 0.6741, 0.5257, 0.91], ["Sr", 0.6101, 0.2889, 0.3604], ["O", 0.9545, 0.9478, 0.4615], ["O", 0.9174, 0.4781, 0.1886], ["Sr", 0.0454, 0.154, 0.1839], ["O", 0.6522, 0.6043, 0.0019], ["Be", 0.187, 0.9315, 0.096], ["O", 0.511, 0.9571, 0.3786], ["O", 0.2522, 0.9721, 0.6339], ["Sr", 0.4569, 0.6037, 0.9239], ["Be", 0.0256, 0.7571, 0.8217], ["O", 0.8418, 0.1013, 0.7629], ["O", 0.1477, 0.9039, 0.3865], ["O", 0.072, 0.1702, 0.9777], ["O", 0.6183, 0.8264, 0.4921], ["Be", 0.7599, 0.0806, 0.8514], ["Be", 0.0318, 0.8646, 0.4275], ["O", 0.8248, 0.6829, 0.5304], ["Be", 0.9339, 0.6534, 0.4976], ["Be", 0.8026, 0.3356, 0.5803], ["O", 0.458, 0.7063, 0.1068], ["O", 0.2506, 0.8347, 0.1433], ["O", 0.7774, 0.2845, 0.4662], ["Sr", 0.1868, 0.7115, 0.3203], ["Sr", 0.2036, 0.3363, 0.3735], ["O", 0.4601, 0.9387, 0.7886], ["Sr", 0.7872, 0.324, 0.8325], ["O", 0.2791, 0.699, 0.8276], ["Sr", 0.5723, 0.9986, 0.937], ["Be", 0.1732, 0.6269, 0.8421], ["O", 0.1925, 0.5807, 0.5286], ["Sr", 0.4348, 0.9203, 0.1959], ["Sr", 0.8457, 0.0891, 0.362], ["Sr", 0.0173, 0.459, 0.6999], ["O", 0.7741, 0.9874, 0.944], ["Be", 0.9305, 0.1766, 0.705], ["O", 0.5113, 0.2199, 0.5389], ["Be", 0.0229, 0.5423, 0.2284], ["Be", 0.2343, 0.472, 0.5809], ["O", 0.5557, 0.5929, 0.5873], ["Be", 0.1788, 0.9624, 0.2755], ["O", 0.1992, 0.2875, 0.1927], ["Be", 0.2971, 0.3152, 0.6173], ["O", 0.9706, 0.5312, 0.5149], ["O", 0.9667, 0.7627, 0.9326], ["O", 0.5315, 0.0799, 0.1064], ["O", 0.0417, 0.1302, 0.7114], ["Sr", 0.9257, 0.3805, 0.3761], ["O", 0.8726, 0.2435, 0.0257], ["O", 0.6561, 0.1488, 0.8345], ["Sr", 0.6592, 0.6386, 0.4315], ["O", 0.7932, 0.5223, 0.8797], ["O", 0.2847, 0.1995, 0.9722], ["O", 0.0618, 0.646, 0.7724], ["O", 0.0214, 0.2112, 0.3718], ["Sr", 0.5212, 0.4034, 0.6591], ["O", 0.2877, 0.0279, 0.268], ["O", 0.8959, 0.2901, 0.6567], ["Be", 0.4054, 0.2501, 0.4705], ["O", 0.5807, 0.4563, 0.8519], ["O", 0.723, 0.2096, 0.1824], ["Be", 0.5007, 0.8222, 0.418], ["O", 0.7049, 0.7772, 0.7371], ["Sr", 0.992, 0.9964, 0.8655], ["O", 0.7167, 0.3876, 0.6438], ["Sr", 0.3937, 0.5999, 0.464], ["Sr", 0.3355, 0.979, 0.4571], ["Sr", 0.1615, 0.7683, 0.6228], ["Sr", 0.4576, 0.3047, 0.9327], ["O", 0.0964, 0.9634, 0.1737], ["O", 0.639, 0.5044, 0.2743]]}, "notes_on_the_results": {"known_limit": "Against 12 measured cases on GaN and SiC, ten of this method's conduction edges were within about 0.8 eV, as often high as low. MgO's was about 3 eV too low, and that of an oxide of Al and Ti 1.5 eV too high. So a change in the barrier for electrons between insulators was no better than predicting none. "}, "run_times": ["r²SCAN and HSE06 on the channel's crystal in our DFT code (4 atoms): 11 s on 16 vCPUs (Intel Xeon).", "melt, quench and vibrations of the glass with PET-MAD, 6 runs (116 atoms): 2,767 to 3,716 s each on 4 vCPUs (AMD EPYC).", "r²SCAN relaxation of the glass in our DFT code, 6 runs (116 atoms): 220 to 583 s each on 16 vCPUs (AMD EPYC, Intel Xeon).", "levels of the glass in our DFT code, once with HSE06 and twice with dielectric-dependent PBE0, 6 runs (116 atoms): 228 to 408 s each on 16 vCPUs (AMD EPYC, Intel Xeon).", "melt and quench of the insulator on the channel with PET-MAD, 10 runs (297 atoms): 1,052 to 1,552 s each on 16 vCPUs (AMD EPYC, Intel Xeon).", "r²SCAN relaxation of the stack in our DFT code, 10 runs (387 atoms): 393 to 773 s each on 16 vCPUs (AMD EPYC, Intel Xeon)."]}